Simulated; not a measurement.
{"formula": "ScRu2Ga", "space_group": "P4/mmm", "property": "optical response and colour of a metal", "method": {"name": "r²SCAN", "program": "dft", "known_error": "In our tests on 21 metals, its reflectance near 633 nm missed the measured one by 4 percentage points in the median, but by 19 to 28 in copper, TiN and AuAl₂, and in an earlier test by 38 in VN."}, "notes": ["The spectrum is that of independent particles, without local fields or spin–orbit coupling. The free electrons' damping isn't calculated, but taken as 0.1 eV. The transitions between bands are smeared by 0.1 eV, and their lifetimes, which would smooth peaks and dips, are left out.", "A reflectance is a flat surface's at normal incidence, and the colour is that of its mirror reflection in daylight. They and ε are means over polarisations. The film is free-standing and has that mean ε, and the sunlight is AM1.5G. The sphere is far smaller than the wavelength, and a value for a range is a mean over photon energy. The dip is the lowest clear local minimum from 390 to 750 nm, and its place is only rough.", "These are the figures of the magnetic order that is given, and can change much with that order. The plasma energy and colour can be far off if the moments are false.", "The lowest plasmon is taken as the first energy at which ε₁ rises through zero with an ε₂ under 2, or under 5 if that zero is sharp. The strongest peak of energy loss can lie far higher. Over 8 eV ε₁ often grazes zero, so the plasmon can be many eV wide, and another zero could have counted. Its energy hasn't been tested against measurement."], "caution": "The crystal's structure or ground state is in some doubt; see the notes after the results.", "values": {"unscreened_plasma_energy_of_free_electrons_eV": 5.71, "least_unscreened_plasma_energy_over_polarisations_eV": 5.63, "polarisation_of_plasmon_and_onset": "none, as they are those of the mean ε", "lowest_plasmon_eV": 16.13, "interband_onset_eV": null, "reflectance_percent": {"450 nm": 42, "550 nm": 32, "633 nm": 42, "650 nm": 46}, "permittivity_at_633_nm": {"ε1": -0.86, "ε2": 8.5}, "dip_in_reflectance": {"wavelength_nm": 560, "reflectance_percent": 32}, "interband_ε2": {"0.5 eV": 60, "0.75 eV": 27, "1 eV": 20, "1.25 eV": 19, "1.5 eV": 15, "2 eV": 7.8, "3 eV": 14, "5 eV": 13}, "plasmonic_quality_−ε1/ε2_at_633_nm": 0.1, "colour_CIELAB": {"L*": 65, "a*": 8, "b*": -8, "C*": 11}, "sunlight_absorbed_by_an_opaque_piece_percent": 43, "daylight_through_a_10_nm_film_percent": 44, "width_of_hyperbolic_range_eV": 0.0, "absorption_of_a_small_sphere_in_water_um2_per_um3": {"400 to 700 nm": 15, "700 to 1350 nm": 7.4}, "mean_interband_ε2_from_800_to_2500_nm": 25}, "structure": {"cell": {"a": 4.31, "c": 3.173}, "sites": [["Sc", "1a", 0, 0, 0], ["Ru", "2e", 0, 0.5, 0.5], ["Ga", "1c", 0.5, 0.5, 0]], "relaxed_in": "r²SCAN", "starting_structure": "a calculated one from the Open Quantum Materials Database"}, "ground_state": {"method": "r²SCAN", "program": "dft", "energy_above_hull_meV_per_atom": 0, "magnetic_order": "ferromagnetic", "kind_of_order_is_decided_in_this_method": false}, "notes_on_the_results": {"notes": ["The free electrons' plasma energy is 5.71 eV (5.6 across c and 5.9 along c). The mean ε₁ first rises through zero at 1.99 eV, but with an ε₂ of 8.2 that is too damped to count as a plasmon. The lowest zero that is sharp, or has little loss, is the plasmon at 16.13 eV.", "Up to 8 eV, the mean ε₂ of the transitions between bands has a local peak of 19 at 3.8 eV. It is already over 1 at 0.3 eV, the lowest energy that is looked at, so no onset is given. A clear window, in which it stays under 1 just above the plasmon, is looked for only where the plasmon lies under 5 eV.", "At 633 nm, depending on the polarisation, it reflects 43% across c and 39% along c, a contrast of 4 points.", "Between 0.5 and 5 eV, a small sphere of it in water absorbs with its most prominent peak at 1.95 eV, where its cross-section for each volume is 23 μm² per μm³ and ε is −0.80 + 7.3i for the polarisation that absorbs most. By 5 eV that cross-section has risen further, to 42. The sphere's plasmon needs ε₁ near −3.5 and a small ε₂.", "From 3.92 eV to 4.42 eV, ε₁ is negative for one polarisation and positive for another, and that is the widest of several such stretches. But to count as hyperbolic it has to be larger in size than ε₂ in both, and no such range is 0.05 eV wide. Within that stretch it comes nearest at 4.13 eV, where ε is 2.6 + 16i across c and −3.0 + 19i along c.", "The remaining notes are on the crystal's structure and ground state.", "Learned potentials relaxed some other structures of this formula and put them higher, and DFT didn't calculate them, so one may still be lower.", "The magnetic order is undecided, since the lowest states are too close to rank with confidence. DFT often gives a metal weak moments that the real one lacks, so this one's may not be real."]}, "run_times": {"this_property": ["r²SCAN single point with independent-particle optics (4 atoms, 3,388 k-points, 34 empty bands, k·p interpolation between the k-points, spin-polarised): 46 min on 4 vCPUs (AMD EPYC)."]}}